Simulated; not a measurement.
{"formula": "ZrTi2", "space_group": "Cmcm", "property": "orbital make-up of the electronic states", "method": {"name": "r²SCAN, with Löwdin's projections of the states", "program": "our DFT code", "known_error": "In our tests on 61 crystals, our DFT code and VASP agreed within 0.05 eV on a centre and 1 point on a share nine times in ten, but another choice of orbitals often changes a share by 10 to 60% of itself, and typically moves a centre by 0.1 eV, or by 0.3 for an early metal's d and 0.7 for a metal's p."}, "notes": ["Our DFT code projects the states on free atoms' orbitals, made orthogonal by Löwdin's method, and our own script averages over energy, so counts and shares are approximate.", "A shell's centre is the mean energy of the middle 80% of its filled states, over all its element's atoms, and its marks are the means around their 10% and 90% points. Its count includes its share of the bonds, so a formally empty shell has one too.", "Energies are from the Fermi level, and states are counted down to −17 eV. A shell may have gaps between its marks, so its centre is a mean and needn't be a level. Weight in a distant band can pull a mark far out, and the centre too.", "Densities of states are of both spins, and are converged to about 5%, except beside narrow peaks and in dips. Those at the Fermi level are averaged over about 0.1 eV, so beside a steep edge they take in its tail.", "The rest of the states lies in shells that aren't named, such as most elements' outer s, or in no orbital, as between the atoms. Most metals' empty p shells aren't projected on, so their neighbours' counts and shares take in part of that weight."], "caution": "The crystal's structure or ground state is in some doubt; see the notes after the results.", "values": {"filled_shells": {"Zr 4d": {"electrons_per_atom": 3.3, "centre_eV": -1.67, "lower_mark_eV": -2.9, "upper_mark_eV": -0.5}, "Ti 3d": {"electrons_per_atom": 2.9, "centre_eV": -1.31, "lower_mark_eV": -2.6, "upper_mark_eV": -0.4}}, "states_at_the_fermi_level_per_eV_per_atom": 0.85, "mean_states_per_eV_per_atom_in_ranges_from_the_fermi_level": {"−1.5 to 0 eV": 1.22, "−0.3 to 0 eV": 0.77, "0 to 0.3 eV": 1.37, "0 to 1.5 eV": 1.89}, "shares_at_the_fermi_level_percent": {"Ti 3d": 68, "Zr 4d": 21, "the rest": 10}, "states_at_the_fermi_level_per_eV_per_atom_of_its_element": {"Zr 4d": 0.55, "Ti 3d": 0.87}}, "structure": {"cell": {"a": 3.067, "b": 15.754, "c": 4.816}, "sites": [["Zr", "4c", 0, 0.1087, 0.25], ["Ti", "4c", 0, 0.444, 0.25], ["Ti", "4c", 0, 0.7783, 0.25]], "relaxed_in": "r²SCAN", "starting_structure": "a calculated one from the Open Quantum Materials Database"}, "ground_state": {"method": "r²SCAN", "program": "our DFT code", "energy_above_hull_meV_per_atom": 73, "magnetic_order": "none"}, "notes_on_the_results": {"notes": ["Within 1.5 eV of the Fermi level the density of states, per eV and atom and averaged over about 0.1 eV, is highest (2.28) at +1.25 eV. Within 1.5 eV of the Fermi level it is lowest (0.70) at −0.30 eV.", "The remaining notes are on the crystal's structure and ground state.", "Another structure of this formula, one from the Materials Project in space group P6/mmm, lies 40 meV per atom below the crystal."]}, "run_times": {"this_property": ["Our DFT code, r²SCAN single point with density of states (6 atoms, 1,152 k-points, 6,776-point k-mesh for the density of states): 16 s on 16 vCPUs (AMD EPYC)."]}}